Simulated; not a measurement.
{"formula": "IrZn2Al", "space_group": "I4/mmm", "property": "orbital make-up of the electronic states", "method": {"name": "r²SCAN, with Löwdin's projections of the states", "program": "our DFT code", "known_error": "In our tests on 61 crystals, our DFT code and VASP agreed within 0.05 eV on a centre and 1 point on a share nine times in ten, but another choice of orbitals often changes a share by 10 to 60% of itself, and typically moves a centre by 0.1 eV, or by 0.3 for an early metal's d and 0.7 for a metal's p."}, "notes": ["Our DFT code projects the states on free atoms' orbitals, made orthogonal by Löwdin's method, and our own script averages over energy, so counts and shares are approximate.", "A shell's centre is the mean energy of the middle 80% of its filled states, over all its element's atoms, and its marks are the means around their 10% and 90% points. Its count includes its share of the bonds, so a formally empty shell has one too.", "In our tests against measurement (in arXiv:1505.05245 and arXiv:2007.11150), r²SCAN put the d states of Zn and Cd 1.6 to 3.2 eV too high.", "Energies are from the Fermi level, and states are counted down to −12 eV, or −17 for Zn 3d and Al 3p. A shell may have gaps between its marks, so its centre is a mean and needn't be a level. Weight in a distant band can pull a mark far out, and the centre too.", "Densities of states are of both spins, and are converged to about 5%, except beside narrow peaks and in dips. Those at the Fermi level are averaged over about 0.1 eV, so beside a steep edge they take in its tail.", "The rest of the states lies in shells that aren't named, such as most elements' outer s, or in no orbital, as between the atoms. Most metals' empty p shells aren't projected on, so their neighbours' counts and shares take in part of that weight.", "These states are calculated without spin–orbit coupling, which would split Ir 5d."], "values": {"filled_shells": {"Ir 5d": {"electrons_per_atom": 8.5, "centre_eV": -3.01, "lower_mark_eV": -5.7, "upper_mark_eV": -1.2}, "Zn 3d": {"electrons_per_atom": 9.9, "centre_eV": -7.87, "lower_mark_eV": -8.5, "upper_mark_eV": -7.1}, "Al 3p": {"electrons_per_atom": 2.7, "centre_eV": -4.96, "lower_mark_eV": -8.8, "upper_mark_eV": -1.2}}, "states_at_the_fermi_level_per_eV_per_atom": 0.22, "mean_states_per_eV_per_atom_in_ranges_from_the_fermi_level": {"−1.5 to 0 eV": 0.38, "−0.3 to 0 eV": 0.24, "0 to 0.3 eV": 0.21, "0 to 1.5 eV": 0.19}, "shares_at_the_fermi_level_percent": {"Ir 5d": 38, "Al 3p": 28, "Zn 3d": 2, "the rest": 32}, "states_at_the_fermi_level_per_eV_per_atom_of_its_element": {"Ir 5d": 0.33, "Zn 3d": 0.008, "Al 3p": 0.25}}, "structure": {"cell": {"a": 3.676, "c": 8.099}, "sites": [["Ir", "2a", 0, 0, 0], ["Zn", "4d", 0, 0.5, 0.25], ["Al", "2b", 0, 0, 0.5]], "relaxed_in": "r²SCAN", "starting_structure": "a calculated one from the Alexandria database"}, "ground_state": {"method": "r²SCAN", "program": "our DFT code", "energy_above_hull_meV_per_atom": 75, "magnetic_order": "none"}, "notes_on_the_results": {"notes": ["Within 1.5 eV of the Fermi level the density of states, per eV and atom and averaged over about 0.1 eV, is highest (0.65) at −1.30 eV. Within 1.5 eV of the Fermi level it is lowest (0.17) at +1.05 eV."]}, "run_times": {"this_property": ["Our DFT code, r²SCAN single point with density of states (4 atoms, 11×11×11 k-mesh, 20×20×20 k-mesh for the density of states): 23 s on 4 vCPUs (AMD EPYC)."]}}